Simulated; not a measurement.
{"formula": "BaNiIr2", "space_group": "R3m", "property": "orbital make-up of the electronic states", "method": {"name": "r²SCAN, with Löwdin's projections of the states", "program": "our DFT code", "known_error": "In our tests on 61 crystals, our DFT code and VASP agreed within 0.05 eV on a centre and 1 point on a share nine times in ten, but another choice of orbitals often changes a share by 10 to 60% of itself, and typically moves a centre by 0.1 eV, or by 0.3 for an early metal's d and 0.7 for a metal's p."}, "notes": ["Our DFT code projects the states on free atoms' orbitals, made orthogonal by Löwdin's method, and our own script averages over energy, so counts and shares are approximate.", "A shell's centre is the mean energy of the middle 80% of its filled states, over all its element's atoms, and its marks are the means around their 10% and 90% points. Its count includes its share of the bonds, so a formally empty shell has one too.", "Energies are from the Fermi level, and states are counted down to −12 eV, or −17 for Ba 5p. A shell may have gaps between its marks, so its centre is a mean and needn't be a level. Weight in a distant band can pull a mark far out, and the centre too.", "Densities of states are of both spins, and are converged to about 5%, except beside narrow peaks and in dips. Those at the Fermi level are averaged over about 0.1 eV, so beside a steep edge they take in its tail.", "The rest of the states lies in shells that aren't named, such as most elements' outer s, or in no orbital, as between the atoms. Most metals' empty p shells aren't projected on, so their neighbours' counts and shares take in part of that weight.", "The empty d shell of Ba is projected on for the shares, and not for the counts.", "The d shell of Ba is wide enough to take in part of the neighbours' states, so its weight at the Fermi level can be too high.", "These states are calculated without spin–orbit coupling, which would split Ba 5p and Ir 5d.", "The remaining notes are on the crystal's structure and ground state.", "The magnetic orders were compared without spin–orbit coupling, which is strong on Ir, and can change which is lowest.", "r²SCAN can give a metal moments that are too large, or that the real one lacks, and can choose the wrong order."], "caution": "The crystal's structure or ground state is in some doubt; see the notes after the results.", "structure": {"cell": {"a": 4.337, "c": 16.665}, "sites": [["Ba", "3a", 0, 0, 0], ["Ni", "3a", 0, 0, 0.1806], ["Ir", "3a", 0, 0, 0.4926], ["Ir", "3a", 0, 0, 0.8164]], "relaxed_in": "r²SCAN", "starting_structure": "a calculated one from the Alexandria database"}, "values": {"filled_shells": {"Ba 5p": {"electrons_per_atom": 6.0, "centre_eV": -13.36, "lower_mark_eV": -13.6, "upper_mark_eV": -13.1}, "Ni 3d": {"electrons_per_atom": 8.8, "centre_eV": -1.58, "lower_mark_eV": -3.6, "upper_mark_eV": -0.4}, "Ir 5d": {"electrons_per_atom": 8.0, "centre_eV": -2.96, "lower_mark_eV": -5.4, "upper_mark_eV": -0.7}}, "states_at_the_fermi_level_per_eV_per_atom": 0.65, "mean_states_per_eV_per_atom_in_ranges_from_the_fermi_level": {"−1.5 to 0 eV": 1.53, "−0.3 to 0 eV": 1.05, "0 to 0.3 eV": 0.38, "0 to 1.5 eV": 0.57}, "shares_at_the_fermi_level_percent": {"Ni 3d": 49, "Ir 5d": 41, "Ba 5d": 3, "the rest": 7}, "states_at_the_fermi_level_per_eV_per_atom_of_its_element": {"Ba 5d": 0.081, "Ni 3d": 1.28, "Ir 5d": 0.53}}, "ground_state": {"method": "r²SCAN", "program": "our DFT code", "energy_above_hull_meV_per_atom": 65, "magnetic_order": "antiferromagnetic", "kind_of_order_is_decided_in_this_method": false}, "notes_on_the_results": {"notes": ["Within 1.5 eV of the Fermi level the density of states, per eV and atom and averaged over about 0.1 eV, is highest (2.29) at −1.40 eV. It stays above half of that from −2.93 to −0.28 eV, which reaches beyond those 1.5 eV. Within 1.5 eV of the Fermi level it is lowest (0.37) at +0.15 eV.", "The remaining notes are on the crystal's structure and ground state.", "The magnetic order is undecided, since the lowest states are too close to rank with confidence."]}, "run_times": {"this_property": ["Our DFT code, r²SCAN single point with density of states, 4 runs (8 atoms, 18×18×18 k-mesh for the density of states, spin-polarised): from 2.0 min (10×10×10 k-mesh) to 2.6 min (14×14×14 k-mesh) on 16 vCPUs (AMD EPYC), summing to 9.4 min.", "Of these, the runs added for the analysis of the shells (methods run: r²SCAN) used 74 vCPU-minutes.", "Of these, the runs added for the analysis of the Fermi level (methods run: r²SCAN) used 76 vCPU-minutes.", "A calculation may also rest on runs that weren't added for it."]}}